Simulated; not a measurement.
{"formula": "MnTe", "space_group": "P6_3/mmc", "property": "Bader charges", "method": {"name": "r²SCAN+rVV10, with Bader's analysis of the density", "program": "our DFT code", "known_error": "In our tests on over 100 crystals, our DFT code's and VASP's mean charges of an element differed by 0.01 e in the median, and by about 0.3 e at most, in perchlorates, where our DFT code's match a calculation with all the electrons."}, "notes": ["A Bader charge is not an oxidation state: in a salt it's usually smaller, and in an alloy it also counts how the atoms share the space.", "Our own script averages the atoms' charges, and gives any maximum of the density on a bond between two like atoms of a non-metal or metalloid to those atoms.", "The values leave out spin–orbit coupling.", "The remaining notes are on the crystal's structure and ground state.", "A real form can lie above another if it is made at high pressure or temperature. DFT can also misrank two forms, as r²SCAN puts rutile above anatase, and hcp Co above bcc.", "Without a U, the gap in r²SCAN+rVV10 of a compound with moments on an open d shell can be several times too narrow.", "With spin–orbit coupling a gap in r²SCAN+rVV10 is usually too narrow, so it needn't be nearer the real one than the gap without.", "r²SCAN+rVV10 can choose the wrong magnetic order, or give one to a crystal that really has none."], "values": {"mean_charges_e": {"Mn": 1.0, "Te": -1.0}, "mean_basin_volumes_Å3": {"Mn": 13.5, "Te": 34.6}}, "structure": {"cell": {"a": 4.109, "c": 6.577}, "sites": [["Mn", "2a", 0, 0, 0], ["Te", "2c", "1/3", "2/3", 0.25]], "relaxed_in": "r²SCAN+rVV10", "starting_structure": "a measured one from the Crystallography Open Database"}, "ground_state": {"method": "r²SCAN+rVV10", "program": "our DFT code", "energy_above_hull_meV_per_atom": 12, "magnetic_order": "antiferromagnetic"}, "notes_on_the_results": {"notes": ["The remaining notes are on the crystal's structure and ground state.", "The crystal lies 12 meV per atom above another structure of this formula, one from our own calculations in space group P4/nmm."]}, "run_times": {"this_property": ["Our DFT code, r²SCAN+rVV10 single point with Bader charges (4 atoms, 486 k-points, spin-polarised): 32 s on 4 vCPUs (AMD EPYC)."]}}